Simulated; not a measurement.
{"formula": "CaRhGe3", "space_group": "Cmmm", "property": "relaxed structure and formation energy", "method": {"name": "r²SCAN", "program": "dft", "known_error": "On alloys and other crystals with few anions or none in our tests, it missed measured formation enthalpies by 0.05 eV per atom and volumes by 1.5% on average. Its competing phases and elements may have used any of our builds. Put on one zero, their energies agreed within 0.13 meV per atom in nine of ten, but about one magnetic run in fifty ended in another state."}, "notes": ["A learned potential took the relaxation's first steps, and DFT finished it. No distortion of lower symmetry was looked for, except any that an order of spins or orbitals brings, so the crystal may be unstable against one.", "The hull is built from a list of measured and predicted phases of these elements, in the same method. Most of those were relaxed by a learned potential and then loosely by DFT, which in a few left the potential's cell as it was.", "In our tests the cohesive energies of 22 transition metals missed by 0.4 eV per atom on average, and a compound carries its elements' errors in proportion.", "The states at the Fermi level are averaged over about 0.1 eV.", "A label such as Ge1 counts that element's sites, in the structure's order.", "The formation energy is relative to fcc Ca, fcc Rh and diamond Ge."], "values": {"formation_energy_eV_per_atom": -0.528, "energy_above_hull_meV_per_atom": 73, "cohesive_energy_eV_per_atom": 4.36, "band_gap_eV": 0.0, "states_at_fermi_level_per_eV_per_atom": 0.4, "unenhanced_sommerfeld_coefficient_mJ_per_K2_per_mol_of_atoms": 0.94, "density_g_per_cm3": 6.01, "volume_Å3_per_atom": 19.94, "magnetic_order": "none", "dimensions_of_bonding": 3, "is_polar": false, "nearest_neighbours_Å": {"Rh–Ge": 2.39, "Ge–Ge": 2.45, "Ca–Ge": 3.18}, "neighbours": {"Ca": "10 Ge (4 at 3.18, 2 at 3.28 and 4 at 3.34 Å) and 4 Rh at 3.28 Å", "Rh": "5 Ge (2 at 2.39, 1 at 2.42 and 2 at 2.47 Å) and 4 Ca at 3.28 Å", "Ge1": "1 Ge at 2.46 Å, 2 Rh at 2.47 Å and 2 Ca at 3.28 Å [4 more Ge at 2.99 Å]", "Ge2": "2 Rh at 2.39 Å, 1 Ge at 2.45 Å and 2 Ca at 3.34 Å [4 more Ge at 2.99 Å]", "Ge3": "1 Rh at 2.42 Å, 2 Ge at 2.54 Å and 6 Ca (4 at 3.18 and 2 at 3.34 Å)"}, "lowest_mixture_of_other_formulas": [{"formula": "CaRh2Ge2", "space_group": "I4/mmm", "share_of_atoms": 0.5, "formation_energy_eV_per_atom": -0.867, "structure_is_from": "the Materials Project"}, {"formula": "CaGe2", "space_group": "R-3m", "share_of_atoms": 0.3, "formation_energy_eV_per_atom": -0.56, "structure_is_from": "the Materials Project"}, {"formula": "Ge", "share_of_atoms": 0.2}], "energy_above_that_mixture_meV_per_atom": 73}, "structure": {"cell": {"a": 4.138, "b": 22.352, "c": 4.311}, "sites": [["Ca", "4i", 0, 0.1689, 0], ["Rh", "4j", 0, 0.3913, 0.5], ["Ge", "4i", 0, 0.445, 0], ["Ge", "4j", 0, 0.0548, 0.5], ["Ge", "4j", 0, 0.283, 0.5]], "relaxed_in": "r²SCAN", "before_relaxation": {"source": "a calculated one from the Alexandria database", "space_group": "Cmmm", "cell": {"a": 4.179, "b": 22.612, "c": 4.322}, "sites": [["Ca", "4i", 0, 0.169, 0], ["Rh", "4j", 0, 0.3909, 0.5], ["Ge", "4i", 0, 0.4451, 0], ["Ge", "4j", 0, 0.0547, 0.5], ["Ge", "4j", 0, 0.2827, 0.5]]}}, "notes_on_the_results": {"notes": ["Another structure of this formula, one built by analogy with a form of BaRhGe₃, in space group I4mm, lies 36 meV per atom below the crystal. That structure has a formation energy of −0.565 eV per atom and 19.3 Å³ per atom, and is listed with 5 atoms in its primitive cell. On its own mesh of k-points, that structure's gap is zero in r²SCAN.", "No lower state came from starting with parallel or opposed spins."]}, "run_times": {"relaxation_and_ground_state": ["The learned potential PET-MAD, first guess at the structure, which DFT may not use (10 atoms): 10 s on 4 vCPUs (AMD EPYC).", "r²SCAN single point, 7 runs (10 atoms): from 15 s (160 k-points, light settings) to 39 s (160 k-points, spin-polarised, light settings) on 4 vCPUs (Intel Xeon), summing to 3.1 min.", "r²SCAN single point, 4 runs (20 atoms, spin-polarised, light settings): from 9 s (80 k-points) to 29 s (144 k-points) on 16 vCPUs, summing to 75 s.", "r²SCAN relaxation, 2 runs (10 atoms): 6 s (243 k-points, 5 steps) and 11 s (480 k-points, 4 steps) on 16 vCPUs (AMD EPYC).", "r²SCAN single point with band energies (10 atoms, 240 k-points, bands at 254 k-points): 18 s on 16 vCPUs (Intel Xeon).", "Together these used 42 vCPU-minutes."]}}